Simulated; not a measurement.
{"formula": "Pd2In2Bi", "space_group": "P4/mbm", "property": "electric field gradients and quadrupole couplings", "method": {"name": "r²SCAN", "program": "our DFT code", "known_error": "In our tests on 74 crystals, 83 quadrupole couplings of various elements lay typically 10% from the measured ones, and within 25% four times in five, though small ones can be far off."}, "notes": ["The gradients are for atoms at rest. Vzz is the tensor's principal value of largest size. A coupling is the size of eQVzz/h, for the isotope's tabulated quadrupole moment Q (Stone, IAEA, INDC(NDS)-0833, 2021, and for Bi arXiv:2503.19488). The gradients are calculated with harder PAW data than usual, which can change the gradients at elements other than Bi by about a tenth.", "Spin–orbit coupling is left out, which can move the gradients at and beside In and Bi. In our tests it moved some heavy elements' by next to nothing, and Bi's in Bi₂Se₃ by over half.", "The gradient at Pd is what is left of large parts that cancel. In our repeats of gradients over 0.3 × 10²¹ V/m² that passed our other checks, our DFT code's and VASP's sizes differed by over a quarter at 3 of 36 sites of Pd and 12 of 55 of Pt."], "caution": "Some of these results are doubtful; see the notes after them.", "values": {"sites": {"Pd": {"Vzz_1e21_V_per_m2": -3.73, "asymmetry": 0.22, "isotope": "105Pd", "quadrupole_coupling_size_MHz": 59.5, "highest_NQR_line_MHz": 17.7}, "In": {"Vzz_1e21_V_per_m2": -9.59, "asymmetry": 0.92, "isotope": "115In", "quadrupole_coupling_size_MHz": 179, "highest_NQR_line_MHz": 27.7}, "Bi": {"Vzz_1e21_V_per_m2": -20.3, "asymmetry": 0.0, "Vzz_axis": "along c (towards a neighbouring Bi)", "isotope": "209Bi", "quadrupole_coupling_size_MHz": 207, "highest_NQR_line_MHz": 34.5}}}, "structure": {"cell": {"a": 7.969, "c": 3.208}, "sites": [["Pd", "4g", 0.146, 0.646, 0], ["In", "4h", 0.3515, 0.8515, 0.5], ["Bi", "2a", 0, 0, 0]], "relaxed_in": "r²SCAN", "starting_structure": "a calculated one from the Alexandria database"}, "ground_state": {"method": "r²SCAN", "program": "our DFT code", "energy_above_hull_meV_per_atom": 124, "magnetic_order": "none"}, "notes_on_the_results": {"notes": ["At Bi, a coarser mesh of k-points changes the gradient by 7%.", "By Löwdin's projections, Bi's p orbital along the axis of Vzz holds 0.99 electrons, and the two across it 0.98 each on average. These counts move charge from anions to cations, so they compare only between sites with like neighbours, and to about 0.03 electron. In our tests an imbalance of under 0.2 electron followed the gradient poorly.", "At Pd and In, a coarser mesh of k-points may change the gradient by up to a quarter, or by 0.04 × 10²¹ V/m² where it is small.", "Where the asymmetry is near 1, Vzz's sign and axis say little."]}, "run_times": {"this_property": ["Our DFT code, r²SCAN single point with electric field gradients, 2 runs (10 atoms, 800 eV cutoff): 22 s (980 k-points) and 52 s (2,106 k-points) on 16 vCPUs.", "Our DFT code, r²SCAN single point (10 atoms, 450 k-points): 36 s on 4 vCPUs (Intel Xeon).", "Together these used 22 vCPU-minutes."]}}